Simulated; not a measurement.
{"formula": "Pd3Pt2Bi2", "space_group": "C2/m", "property": "optical response and colour of a metal", "method": {"name": "r²SCAN", "program": "dft", "known_error": "In our tests on 21 metals, its reflectance near 633 nm missed the measured one by 4 percentage points in the median, but by 19 to 28 in copper, TiN and AuAl₂, and in an earlier test by 38 in VN."}, "notes": ["The spectrum is that of independent particles, without local fields or spin–orbit coupling. The free electrons' damping isn't calculated, but taken as 0.1 eV. The transitions between bands are smeared by 0.1 eV, and their lifetimes, which would smooth peaks and dips, are left out.", "A reflectance is a flat surface's at normal incidence, and the colour is that of its mirror reflection in daylight. They and ε are means over polarisations. The film is free-standing and has that mean ε, and the sunlight is AM1.5G. The sphere is far smaller than the wavelength, and a value for a range is a mean over photon energy.", "The lowest plasmon is taken as the first energy at which ε₁ rises through zero with an ε₂ under 2, or under 5 if that zero is sharp. The strongest peak of energy loss can lie far higher. Over 8 eV ε₁ often grazes zero, so the plasmon can be many eV wide, and another zero could have counted. Its energy hasn't been tested against measurement."], "values": {"unscreened_plasma_energy_of_free_electrons_eV": 4.59, "least_unscreened_plasma_energy_over_polarisations_eV": 3.78, "polarisation_of_plasmon_and_onset": "in the direction in which the crystal conducts best", "lowest_plasmon_eV": 10.4, "interband_onset_eV": null, "reflectance_percent": {"450 nm": 54, "550 nm": 58, "633 nm": 62, "650 nm": 62}, "permittivity_at_633_nm": {"ε1": -6.4, "ε2": 22}, "interband_ε2": {"0.5 eV": 106, "0.75 eV": 51, "1 eV": 40, "1.25 eV": 34, "1.5 eV": 29, "2 eV": 21, "3 eV": 14, "5 eV": 7.7}, "plasmonic_quality_−ε1/ε2_at_633_nm": 0.3, "colour_CIELAB": {"L*": 81, "a*": 1, "b*": 4, "C*": 4}, "sunlight_absorbed_by_an_opaque_piece_percent": 36, "daylight_through_a_10_nm_film_percent": 23, "width_of_hyperbolic_range_eV": 0.0, "absorption_of_a_small_sphere_in_water_um2_per_um3": {"400 to 700 nm": 16, "700 to 1350 nm": 4.3}, "mean_interband_ε2_from_800_to_2500_nm": 46}, "structure": {"cell": {"a": 10.891, "b": 4.29, "c": 6.1, "beta": 111.2}, "sites": [["Pd", "2a", 0, 0, 0], ["Pd", "4i", 0.3383, 0, 0.0735], ["Pt", "4i", 0.1264, 0, 0.6406], ["Bi", "4i", 0.3878, 0, 0.6623]], "relaxed_in": "r²SCAN", "starting_structure": "a calculated one from the Alexandria database"}, "ground_state": {"method": "r²SCAN", "program": "dft", "energy_above_hull_meV_per_atom": 72, "magnetic_order": "none"}, "notes_on_the_results": {"notes": ["The free electrons' plasma energy is 4.59 eV (5.0 perpendicular to the ab plane, 4.9 along b and 3.8 along a). The plasmon is given for light polarised in the direction in which the crystal conducts best. With the transitions between bands, the lowest plasmon lies at 10.40 eV, where that polarisation's ε₁ rises through zero and ε₂, with the free electrons' part, is 2.0.", "For light polarised in the direction in which the crystal conducts best, the ε₂ of the transitions between bands is already over 1 at 0.3 eV, the lowest energy that is looked at, so no onset is given. A clear window, in which it stays under 1 just above the plasmon, is looked for only where the plasmon lies under 5 eV.", "At 633 nm, depending on the polarisation, the reflectance runs from 58 to 64%, a contrast of 7 points by the unrounded values.", "The absorption of a small sphere of it in water has no strong, clear peak between 0.5 and 5 eV, but rises to 67 μm² per μm³ by 5 eV. The sphere's plasmon needs ε₁ near −3.5 and a small ε₂.", "From 1.32 eV to 1.55 eV, ε₁ is negative for one polarisation and positive for another. But to count as hyperbolic it has to be larger in size than ε₂ in both, and no such range is 0.05 eV wide. Within that stretch it comes nearest at 1.44 eV, where ε is −14 + 28i along b and 0.93 + 30i along a."]}, "run_times": {"this_property": ["r²SCAN single point with independent-particle optics (7 atoms, 480 k-points, 240-point k-mesh for the optics, 125 bands, k·p interpolation between the k-points): 2.1 min on 4 vCPUs (AMD EPYC)."]}}